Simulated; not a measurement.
{"formula": "NbO2", "space_group": "C2/m", "property": "dielectric response", "method": {"name": "r²SCAN perturbation theory, at 0 K", "program": "dft", "known_error": "In our tests against measurements, in r²SCAN, electronic permittivities were typically 5% off (81 crystals)."}, "notes": ["HSE06, or a U, can also open a gap in a crystal that is really a metal, and an insulator's response then doesn't apply to it."], "caution": "Some of these results are doubtful; see the notes after them.", "structure": {"cell": {"a": 13.191, "b": 3.87, "c": 6.842, "beta": 111.56}, "sites": [["Nb", "4i", 0.0892, 0, 0.1561], ["Nb", "4i", 0.1932, 0, 0.7659], ["O", "4i", 0.0641, 0, 0.8335], ["O", "4i", 0.1387, 0, 0.4868], ["O", "4i", 0.2654, 0, 0.1548], ["O", "4i", 0.3611, 0, 0.8276]], "relaxed_in": "r²SCAN", "starting_structure": "a calculated one from the Alexandria database"}, "values": {"static_permittivity": null, "electronic_permittivity": null, "ionic_permittivity": null, "refractive_index": null, "principal_refractive_indices": null, "birefringence": null, "reflectance_below_the_gap": null, "electronic_polarisability_Å3_per_formula_unit": null, "static_permittivity_tensor": null, "electronic_permittivity_tensor": null, "born_charges_e": null, "infrared_active_frequencies_cm-1": null, "permittivity_that_each_adds": null, "other_optical_frequencies_cm-1": null, "highest_polar_longitudinal_frequency_cm-1": null}, "ground_state": {"method": "r²SCAN", "program": "dft", "energy_above_hull_meV_per_atom": 47, "magnetic_order": "none"}, "notes_on_the_results": {"notes": ["No permittivity is given. In r²SCAN the crystal has no gap, so it screens a steady field completely.", "The crystal has no gap in r²SCAN, and a separate run found one of 0.33 eV in HSE06.", "The remaining notes are on the crystal's structure and ground state.", "The crystal lies 47 meV per atom above another structure of this formula, one from the Materials Project in space group I4_1/a.", "The ground state's bands, in r²SCAN, touch or overlap only slightly, and that functional can close a real gap."]}}